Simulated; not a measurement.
{"reaction": "[Ru(H₂PO₄)₂(H₂O)₄]⁺ + H₂PO₄⁻ ⇌ [Ru(H₂PO₄)₃(H₂O)₃] + H₂O", "what": "Binding of H₂PO₄⁻, to give Ru(III) with 3 × phosphate, at a net charge of 0", "ligand": {"name": "phosphate", "as_a_neutral_molecule": "H₃PO₄", "SMILES_without_its_movable_protons,_and_with_its_donors_numbered": "[O-:1]P([O-:2])([O-:3])=[O:4]"}, "about": "An equilibrium in water at 25 °C and infinite dilution, of the sort that decides what wet etches, cleans and polishes dissolve and keep in solution. A complex here has one central atom, and is given in its lowest form found, with whatever number of bound waters that has. Ions and ligands are crossed to fill series, so many of these species would really precipitate, polymerise or react further, or form too slowly to be seen, and none of that is considered.", "series": ["Binding of H₂PO₄⁻, to give M(III) with 3 × phosphate, at a net charge of 0", "Binding of L, with a charge of −1, to give Ru(III) with 3 × L, at a net charge of 0", "Binding of H₂PO₄⁻, to give Ru(III) with n × phosphate, at a net charge of +3 − n"], "method": {"solvent": "There are two models of the water, both inside a continuum. The fuller one gives each solute 12 explicit outer waters, beyond any that are bound to its centre. The other has no outer waters. The continuum has no hydrogen bonds, and hydrates small or highly charged ions too weakly, so without outer waters a reaction that neutralises charge is often too favourable by many powers of ten.", "structures": "The learned potential OrbMol-v2, with a cheap continuum and corrections from DFT, searched the number of bound waters, the donors, the protons' places, the shape and the conformation. The lowest forms were then relaxed in B3LYP-D4 by PySCF, in C-PCM water with SMD's radii, with def2-SVP on H to F, def2-TZVP on heavier atoms (less the main groups' f functions), and diffuse functions on N, chalcogens and halogens. They were ranked by their free energy in ωB97M-V, the main method, less 8 kJ/mol for each bound water, which is our estimate of its gain from outer waters. The lowest was given outer waters, as were any close second and any likely form with one or two more bound waters, which may last only among outer ones. The lowest of those was then taken, by that method and the potential's vibrations, or by DFT's own where those were in doubt. It's used in every method. The model with no outer waters uses the form from which that cluster was begun, which needn't be its own lowest. Except under its clusters, a species is described below as it is with no outer waters.", "outer_waters": "The learned potential searched about 250 arrangements of the outer waters on that form, and B3LYP-D4 relaxed the whole of the likeliest cluster in which the solute keeps its protons and ligands. Its vibrations are from one-sided differences of DFT's forces, less the potential's estimate of their anharmonic error. A solute X has the chemical potential of X(H₂O)₁₂, less that of (H₂O)₁₂ at a twelfth of the liquid's concentration. One minimum so stands for the liquid's many arrangements. Bound waters may come off as it relaxes, which leaves more than 12 outer ones, and those further ones are subtracted at water's own chemical potential. The solute's conformation isn't searched again among the waters, so it may keep an inner hydrogen bond that they would really open. A free ligand, or an ion with only water's ligands, usually has the mean of two or three independent searches. Any CCSD(T) value with outer waters is ωB97M-V's, plus what CCSD(T) changes in the reaction without them, in which each proton is for this counted as H₃O⁺ less H₂O. There is none if a species has another form among the waters.", "free_energies": "All methods share the terms for nuclear motion: a rigid rotor with B3LYP-D4's unscaled harmonic vibrations, from differences of its forces, with Grimme's free-rotor entropy for modes under about 100 cm⁻¹. Small imaginary wavenumbers, which waters' nearly free turns often give, count as real. The terms include the spin's multiplicity and the symmetry number, which for a complex and its clusters is that of its donors on the nearest ideal polyhedron, halved if it's chiral and its ligand isn't. A linear complex has the whole molecule's, if that is larger. Other forms, conformers and orbital degeneracy aren't counted. Solutes are at 1 mol/L, and water is the pure liquid.", "energies": "Final energies are single points by PySCF, in the def2-TZVPD basis with density fitting, in SMD's continuum of water at 25 °C, with SMD18's radii for Br and I and at least 2 Å for each metal. Elements past Kr have def2's scalar-relativistic core potentials, and there is no other relativity, no spin–orbit coupling and no counterpoise correction. The second continuum is C-PCM, with 1.2 times the van der Waals radii (1.32 Å for H, and at least 2.4 Å for metals) and no surface tensions. The values in a vacuum are on the same structures. There most ions with two or more negative charges don't bind their last electrons, which only the basis holds in. Open shells are unrestricted. Several fillings of the centre's open shell were tried where its levels lie close.", "water": "With outer waters, a water molecule's chemical potential is the step from (H₂O)₁₂ to (H₂O)₁₃, by the means of about 16 searches of each. Without them, it's that of one molecule in the continuum, at 55.34 mol/L.", "properties": "Charges, spins and Wiberg's bond orders are of ωB97M-V's orbitals in SMD, in intrinsic atomic orbitals that are built on the free atoms' Hartree–Fock orbitals. The frontier levels are that calculation's too, where the lowest empty one is often a diffuse state, and the dipole is about the centre of mass.", "tests": "Of 464 species that were searched again with twice the starts, 13 came out over 14 kJ/mol lower with outer waters, which is 2.5 powers of ten in a constant, and 13 as much higher. The largest fall was 25 kJ/mol. Of 925 searches of outer waters on ions that had several, 1 ended over 25 kJ/mol above their middle one, or the lower of two. Such a stray is left out, but wouldn't be noticed in a complex with a ligand, which nearly always has only one. In 189 reactions with no outer waters, ωB97M-V/def2-QZVPPD was 2.9 kJ/mol from the main method on average (4.2% of their free energies' mean size). In 189 reactions with no outer waters, ωB97M-V by Psi4 was 0.9 kJ/mol from the main method on average (1.3% of their free energies' mean size).", "runs": "The runs below include those on rival forms, whose warnings needn't apply to the forms that are used."}, "results": [{"model": "with 12 outer waters", "equation": "[Ru(H₂PO₄)₂(H₂O)₄]⁺ + H₂PO₄⁻ ⇌ [Ru(H₂PO₄)₃(H₂O)₃] + H₂O", "known_error": "Against 553 binding constants that were measured, or follow from measured constants, ωB97M-V's values with 12 outer waters were 2.5 powers of ten off on average (50% of their mean size), with a mean error of +1.8. The other methods' average misses were: PBE0-D3(BJ) 3.3, r²SCAN-D4 2.9, CCSD(T) 2.5 (on 131). Between like-charged cases that differ only in the ion or the ligand, the 2741 changes were off by 67% of their measured mean size, and 92% of the 1754 of a power of ten or more had the right sign. Within one oxidation state, the 2708 changes were off by 67% of their measured mean size, and 92% of the 1736 of a power of ten or more had the right sign. The check of ωB97M-V, whose marks were 2 powers of ten, 50% and 85%, was missed. For the 270 with a ligand that we class, like this one, as binding by one donor, the mean error was +0.3, with a standard deviation of 1.9. For the 47 with this case's charges, the mean error was +0.0, with a standard deviation of 2.1. For the 30 with this ligand, the mean error was −0.5, with a standard deviation of 2.0. Too few have this ion to give an error for those.", "scatter": "Independent searches of one solute's outer waters scatter by about 6 kJ/mol, which here is a standard deviation of about 1.5 in the value.", "log₁₀ K of binding": {"ωB97M-V": -1.8, "PBE0-D3(BJ)": -1.4, "r²SCAN-D4": -2.4}, "agreement": "The 3 methods agree in sign, and span 1.0, or 56% of ωB97M-V's value. They share the structures and the model of the water, whose errors aren't in that spread."}, {"model": "with no outer waters", "equation": "[Ru(H₂PO₄)₂(H₂O)₄]⁺ + H₂PO₄⁻ ⇌ [Ru(H₂PO₄)₃(H₂O)₃] + H₂O", "known_error": "Against 553 binding constants that were measured, or follow from measured constants, ωB97M-V's values with no outer waters were 9.3 powers of ten off on average (185% of their mean size), with a mean error of +9.3. The other methods' average misses were: PBE0-D3(BJ) 10.0, r²SCAN-D4 10.1, LC-ωPBE-D3(BJ) 10.4, CCSD(T) 9.1 (on 188). Between like-charged cases that differ only in the ion or the ligand, the 2741 changes were off by 121% of their measured mean size, and 93% of the 1754 of a power of ten or more had the right sign. Within one oxidation state, the 2708 changes were off by 120% of their measured mean size, and 93% of the 1736 of a power of ten or more had the right sign. The check of ωB97M-V, whose marks were 2 powers of ten, 50% and 85%, was missed. For the 270 with a ligand that we class, like this one, as binding by one donor, the mean error was +6.9, with a standard deviation of 5.1. For the 47 with this case's charges, the mean error was +7.4, with a standard deviation of 4.2. For the 30 with this ligand, the mean error was +6.5, with a standard deviation of 3.8. Too few have this ion to give an error for those.", "log₁₀ K of binding": {"ωB97M-V": 7.8, "PBE0-D3(BJ)": 8.1, "r²SCAN-D4": 8.3, "LC-ωPBE-D3(BJ)": 8.0}, "agreement": "The 4 methods agree in sign, and span 0.5, or 6% of ωB97M-V's value. They share the structures and the model of the water, whose errors aren't in that spread.", "in_another_continuum": {"ωB97M-V in C-PCM": 11.7}}], "free_energy's_parts_kJ_per_mol": {"ωB97M-V energy in a vacuum": -476.0, "ωB97M-V SMD solvation": 408.5, "B3LYP-D4 nuclear motion, with spin and symmetry": 23.2, "total with no outer waters": -44.2, "ωB97M-V change to the model with outer waters": 54.6, "total with 12 outer waters": 10.3}, "species": [{"species": "[Ru(H₂PO₄)₂(H₂O)₄]⁺", "spin": "doublet", "spins_tried": ["doublet"], "ωB97M-V_⟨S²⟩": 0.753, "coordination_number": 6, "shape": "octahedral", "opposite_each_other": ["H₂O and H₂O", "H₂O and phosphoryl O of H₂PO₄", "H₂O and phosphoryl O of H₂PO₄"], "bonds_to_the_centre": [{"donor": "phosphoryl O of H₂PO₄", "B3LYP-D4_lengths_Å": [1.996, 2.022], "ωB97M-V_bond_orders": [0.51, 0.45]}, {"donor": "H₂O", "B3LYP-D4_lengths_Å": [2.065, 2.065, 2.094, 2.096], "ωB97M-V_bond_orders": [0.35, 0.37, 0.33, 0.35]}], "ωB97M-V_charges_e": {"Ru": 1.4, "H₂PO₄, on average": -0.58, "H₂O, on average": 0.19}, "ωB97M-V_spin_on_the_centre": 0.91, "the_ligands'_movable_protons_are_on": {"phosphoryl O": 4}, "most_positive_proton": {"on": "O", "ωB97M-V_charge_e": 0.452, "B3LYP-D4_bond_length_Å": 0.974}, "ωB97M-V_levels_eV": {"highest filled": -9.781, "lowest empty": -1.173}, "ωB97M-V_dipole_D": 15.93, "ωB97M-V_SMD_solvation_energy_kJ_per_mol": -400.6, "B3LYP-D4_zero_point_energy_kJ_per_mol": 476.7, "symmetry_number": 2, "searched": {"relaxations by the learned potential": 1232, "constitutions ranked by DFT": 63, "forms that DFT began to relax": 15}, "its_clusters_with_outer_waters": [{"hydrogen_bonds_given_to_the_outer_waters": 9, "hydrogen_bonds_taken_from_them": 6, "ωB97M-V_charge_on_them_e": 0.63, "B3LYP-D4_bonds_to_the_centre_Å": {"phosphoryl O of H₂PO₄": [2.019, 2.023], "H₂O": [2.035, 2.06, 2.082, 2.13]}, "ωB97M-V_chemical_potential_less_that_with_no_outer_waters_kJ_per_mol": -78.6}]}, {"species": "H₂PO₄⁻", "spin": "singlet", "the_ligands'_movable_protons_are_on": {"phosphoryl O": 2}, "most_positive_proton": {"on": "O", "ωB97M-V_charge_e": 0.425, "B3LYP-D4_bond_length_Å": 0.972}, "ωB97M-V_most_negative_donor's_charge_e": -1.15, "ωB97M-V_levels_eV": {"highest filled": -10.237, "lowest empty": 0.925}, "ωB97M-V_dipole_D": 7.3, "ωB97M-V_SMD_solvation_energy_kJ_per_mol": -314.3, "B3LYP-D4_zero_point_energy_kJ_per_mol": 95.9, "symmetry_number": 1, "searched": {"relaxations by the learned potential": 176, "constitutions ranked by DFT": 1, "forms that DFT began to relax": 2}, "its_clusters_with_outer_waters": [{"hydrogen_bonds_given_to_the_outer_waters": 2, "hydrogen_bonds_taken_from_them": 7, "ωB97M-V_charge_on_them_e": -0.21, "ωB97M-V_chemical_potential_less_that_with_no_outer_waters_kJ_per_mol": -25.5}, {"hydrogen_bonds_given_to_the_outer_waters": 2, "hydrogen_bonds_taken_from_them": 8, "ωB97M-V_charge_on_them_e": -0.24, "ωB97M-V_chemical_potential_less_that_with_no_outer_waters_kJ_per_mol": -30.9}, {"hydrogen_bonds_given_to_the_outer_waters": 2, "hydrogen_bonds_taken_from_them": 6, "ωB97M-V_charge_on_them_e": -0.21, "ωB97M-V_chemical_potential_less_that_with_no_outer_waters_kJ_per_mol": -27.9}]}, {"species": "[Ru(H₂PO₄)₃(H₂O)₃]", "spin": "doublet", "spins_tried": ["doublet"], "ωB97M-V_⟨S²⟩": 0.753, "coordination_number": 6, "shape": "octahedral", "opposite_each_other": ["H₂O and H₂O", "H₂O and phosphoryl O of H₂PO₄", "phosphoryl O of H₂PO₄ and phosphoryl O of H₂PO₄"], "bonds_to_the_centre": [{"donor": "phosphoryl O of H₂PO₄", "B3LYP-D4_lengths_Å": [2.01, 2.024, 2.025], "ωB97M-V_bond_orders": [0.47, 0.45, 0.44]}, {"donor": "H₂O", "B3LYP-D4_lengths_Å": [2.089, 2.095, 2.101], "ωB97M-V_bond_orders": [0.33, 0.34, 0.34]}], "ωB97M-V_charges_e": {"Ru": 1.37, "H₂PO₄, on average": -0.65, "H₂O, on average": 0.19}, "ωB97M-V_spin_on_the_centre": 0.91, "the_ligands'_movable_protons_are_on": {"phosphoryl O": 6}, "most_positive_proton": {"on": "O", "ωB97M-V_charge_e": 0.448, "B3LYP-D4_bond_length_Å": 0.974}, "ωB97M-V_levels_eV": {"highest filled": -9.322, "lowest empty": -0.97}, "ωB97M-V_dipole_D": 22.06, "ωB97M-V_SMD_solvation_energy_kJ_per_mol": -275.6, "B3LYP-D4_zero_point_energy_kJ_per_mol": 511.2, "symmetry_number": 2, "searched": {"relaxations by the learned potential": 396, "constitutions ranked by DFT": 27, "forms that DFT began to relax": 9}, "B3LYP-D4_harmonic_wavenumbers_cm⁻¹": "20 56 62 68 79 92 106 121 131 145 160 162 170 181 189 201 209 216 232 244 249 256 268 281 299 344 361 371 378 386 398 403 413 426 431 458 462 472 486 507 511 513 546 568 573 584 632 707 769 785 802 849 861 864 871 894 895 897 924 974 988 995 1010 1020 1033 1046 1123 1129 1146 1180 1190 1276 1595 1597 1623 2711 3040 3104 3439 3481 3711 3740 3741 3749 3751 3756 3784", "B3LYP-D4_atoms_Å": "Ru 0.000 0.000 0.000; O -0.684 1.643 0.965; P -0.096 2.283 2.229; O -0.482 1.651 3.526; O -0.600 3.788 2.298; O 1.480 2.388 2.058; O 0.780 -0.674 1.742; P 0.093 -1.655 2.707; O -0.924 -0.880 3.607; O 1.197 -2.128 3.749; O -0.551 -2.806 1.988; O 0.555 -1.640 -1.020; P 1.835 -2.444 -0.709; O 2.997 -1.586 -0.319; O 2.163 -3.356 -1.969; O 1.459 -3.563 0.336; O -0.719 0.822 -1.781; O 1.924 0.823 -0.189; O -1.850 -0.938 0.295; H -0.038 1.003 -2.453; H -2.332 -1.130 -0.528; H 2.071 1.334 -1.004; H -0.770 0.133 3.620; H 2.659 -2.902 -2.672; H 1.839 1.878 1.293; H 2.531 0.019 -0.231; H 1.902 -2.684 3.371; H -1.692 -1.807 0.735; H 0.662 -3.362 0.912; H -1.413 0.309 -2.231; H -0.371 4.333 1.525", "its_clusters_with_outer_waters": [{"hydrogen_bonds_given_to_the_outer_waters": 6, "hydrogen_bonds_taken_from_them": 7, "ωB97M-V_charge_on_them_e": 0.37, "B3LYP-D4_bonds_to_the_centre_Å": {"phosphoryl O of H₂PO₄": [2.027, 2.027, 2.053], "H₂O": [2.078, 2.08, 2.088]}, "ωB97M-V_chemical_potential_less_that_with_no_outer_waters_kJ_per_mol": -61.1}], "the_first_cluster's_B3LYP-D4_atoms_Å": "Ru 0.000 0.000 0.000; O -1.048 1.556 0.766; P -0.937 2.149 2.188; O -1.658 1.350 3.237; O -1.440 3.615 2.152; O 0.621 2.274 2.538; O 0.684 -0.397 1.895; P 0.288 -1.531 2.858; O -0.874 -1.051 3.798; O 1.510 -1.760 3.818; O -0.112 -2.783 2.118; O 0.906 -1.596 -0.862; P 2.245 -2.255 -0.452; O 3.262 -1.219 -0.027; O 2.745 -3.144 -1.637; O 1.972 -3.325 0.663; O -0.559 0.700 -1.877; O 1.788 1.052 -0.126; O -1.650 -1.262 0.210; H -0.352 1.675 -1.895; H -1.970 -1.639 -0.678; H 1.929 1.527 -0.962; H -1.181 -0.096 3.625; H 2.860 -2.668 -2.543; H 1.034 1.380 2.498; H 2.501 0.363 -0.057; H 2.423 -1.635 3.373; H -1.345 -2.026 0.749; H 1.127 -3.186 1.213; H -1.519 0.610 -2.129; H -1.525 4.095 1.215; O 2.912 -1.874 -3.856; H 1.951 -1.693 -3.944; H 3.316 -1.049 -3.491; O 3.801 -1.400 2.669; H 4.193 -0.563 2.964; H 3.652 -1.292 1.697; O -3.669 1.656 -0.131; H -3.978 1.041 0.573; H -2.709 1.731 0.078; O -4.355 4.267 -0.448; H -4.703 4.380 -1.345; H -4.236 3.291 -0.334; O 0.034 3.322 -1.678; H 0.335 3.777 -2.479; H 0.708 3.534 -0.981; O -2.467 -2.119 -2.107; H -2.877 -1.264 -2.374; H -1.659 -2.168 -2.659; O 1.654 4.063 0.410; H 1.448 3.454 1.145; H 2.603 3.945 0.254; O -3.712 -0.202 1.943; H -3.079 -0.679 1.369; H -3.125 0.359 2.491; O -3.166 0.490 -2.485; H -3.510 0.997 -3.235; H -3.508 0.926 -1.658; O 4.202 0.081 -2.410; H 3.987 -0.331 -1.546; H 3.801 0.962 -2.367; O 0.089 -1.727 -3.474; H -0.159 -0.798 -3.603; H 0.389 -1.741 -2.535; O -1.718 4.778 -0.047; H -1.205 4.285 -0.728; H -2.675 4.658 -0.279"}], "run_times": ["a search by a learned potential (OrbMol-v2, with a cheap continuum), with single points by B3LYP-D4 in C-PCM water in PySCF, 2 runs (30 atoms): 558 to 1,012 s each on 16 vCPUs (AMD EPYC, Intel Xeon).", "relaxation of the likeliest forms by B3LYP-D4 in C-PCM water, in PySCF, 4 runs (27 to 31 atoms): 1,171 to 5,156 s each on 16 vCPUs (AMD EPYC, Intel Xeon).", "a search by a learned potential (OrbMol-v2, with a cheap continuum), with single points and forces by B3LYP-D4 in C-PCM water in PySCF, 3 runs (27 to 34 atoms): 1,191 to 3,332 s each on 16 vCPUs (AMD EPYC, Intel Xeon).", "a search by a learned potential (OrbMol-v2, with a cheap continuum), with single points by B3LYP-D4 in C-PCM water in PySCF, 2 runs (3 to 7 atoms): 18 to 44 s each on 8 vCPUs (AMD EPYC).", "relaxation of the likeliest forms by B3LYP-D4 in C-PCM water, in PySCF, 2 runs (3 to 7 atoms): 17 to 50 s each on 4 vCPUs (AMD EPYC).", "vibrations by B3LYP-D4 in C-PCM water, in PySCF, 2 runs (3 to 7 atoms): 5 to 67 s each on 4 vCPUs (AMD EPYC).", "def2-TZVPD single points in PySCF, in four functionals in SMD water, and in ωB97M-V also in C-PCM and a vacuum, 3 runs (3 to 7 atoms): 11 to 94 s each on 4 vCPUs (AMD EPYC).", "def2-TZVPD single points in PySCF, in four functionals in SMD water, and in ωB97M-V also in C-PCM and a vacuum, 3 runs (27 atoms): 1,102 to 1,280 s each on 8 vCPUs (AMD EPYC).", "vibrations by B3LYP-D4 in C-PCM water, in PySCF, 3 runs (27 to 31 atoms): 1,141 to 1,649 s each on 32 vCPUs (AMD EPYC, Intel Xeon).", "a search of outer waters by a learned potential (OrbMol-v2, with a cheap continuum), 5 runs (43 to 67 atoms): 651 to 1,648 s each on 32 vCPUs (AMD EPYC, Intel Xeon).", "relaxation with outer waters by B3LYP-D4 in C-PCM water, in PySCF, 2 runs (63 to 67 atoms): 2,316 to 2,659 s each on 32 vCPUs (AMD EPYC).", "vibrations with outer waters by B3LYP-D4 in C-PCM water, in PySCF, 19 runs (43 to 67 atoms): 1,238 to 4,897 s each on 32 vCPUs (AMD EPYC, Intel Xeon).", "def2-TZVPD single points in PySCF, in three functionals in SMD water (63 atoms): 1,639 s on 32 vCPUs (AMD EPYC).", "relaxation with outer waters by B3LYP-D4 in C-PCM water, in PySCF, 3 runs (43 atoms): 320 to 361 s each on 16 vCPUs (AMD EPYC, Intel Xeon).", "def2-TZVPD single points in PySCF, in three functionals in SMD water, 3 runs (43 atoms): 411 to 801 s each on 16 vCPUs (AMD EPYC).", "def2-TZVPD single points in PySCF, in four functionals in SMD water, and in ωB97M-V also in C-PCM and a vacuum, 4 runs (31 atoms): 1,173 to 1,525 s each on 16 vCPUs (AMD EPYC).", "def2-TZVPD single points in PySCF, in three functionals in SMD water (67 atoms): 2,310 s on 60 vCPUs (Intel Xeon)."]}